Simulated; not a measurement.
{"formula": "C9H11NO6S", "space_group": "P-1", "property": "spin–orbit splittings at the band edges", "method": {"name": "r²SCAN with spin–orbit coupling", "program": "dft", "known_error": "In our tests on 11 semiconductors with no atom heavier than tellurium, r²SCAN's split-off energies were typically 5% under the measured ones (in Carrier and Wei, arXiv:cond-mat/0403409), while its gaps are usually too narrow, and its spin splittings have had only one test against measurement (Sakano et al., arXiv:1205.3005)."}, "notes": ["The bands, and so the gap, were made self-consistent with spin–orbit coupling, with no atom moved.", "The crystal has an inversion, which with time reversal keeps every level twofold, so no band's spins are split.", "Coordinates of k are in the reciprocal axes of the conventional cell.", "The remaining notes are on the crystal's structure and ground state.", "In a crystal of molecules, the gap in r²SCAN+rVV10 was typically 35 to 45% narrower than by G₀W₀ in our tests."], "values": {"r²SCAN_gap_without_the_coupling_eV": 2.36, "r²SCAN_gap_with_the_coupling_eV": 2.36, "valence_top_at": "zone-boundary point k = (0, 0.5, 0)", "conduction_bottom_at": "zone-boundary point k = (0.5, 0, −0.5)", "valence_spin_splitting_meV": 0, "valence_spin_splitting_coefficient_α_eV_Å": 0, "conduction_spin_splitting_meV": 0, "conduction_spin_splitting_coefficient_α_eV_Å": 0}, "structure": {"cell": {"a": 6.453, "b": 8.016, "c": 10.714, "alpha": 100.18, "beta": 102.31, "gamma": 106.64}, "sites": [["C", "2i", 0.0327, 0.195, 0.2474], ["C", "2i", 0.0575, 0.3662, 0.2275], ["C", "2i", 0.1025, 0.1775, 0.3733], ["C", "2i", 0.1979, 0.3302, 0.4817], ["C", "2i", 0.2225, 0.5016, 0.4556], ["C", "2i", 0.2704, 0.3203, 0.6129], ["C", "2i", 0.3219, 0.6612, 0.5593], ["C", "2i", 0.364, 0.476, 0.7126], ["C", "2i", 0.3898, 0.6454, 0.6869], ["H", "2i", 0.0037, 0.3904, 0.1316], ["H", "2i", 0.0408, 0.9194, 0.8373], ["H", "2i", 0.0875, 0.0455, 0.3904], ["H", "2i", 0.1582, 0.6333, 0.3084], ["H", "2i", 0.1832, 0.262, 0.9217], ["H", "2i", 0.257, 0.191, 0.6336], ["H", "2i", 0.2809, 0.1553, 0.0142], ["H", "2i", 0.4242, 0.4715, 0.8139], ["H", "2i", 0.4186, 0.9184, 0.6066], ["H", "2i", 0.4629, 0.698, 0.0466], ["H", "2i", 0.4653, 0.7663, 0.7671], ["O", "2i", 0.0881, 0.7674, 0.1959], ["O", "2i", 0.2327, 0.9488, 0.0552], ["O", "2i", 0.3062, 0.6682, 0.0639], ["O", "2i", 0.3179, 0.2683, 0.9875], ["O", "2i", 0.3452, 0.8176, 0.5259], ["O", "2i", 0.4919, 0.9301, 0.25], ["N", "2i", 0.1502, 0.5107, 0.3288], ["S", "2i", 0.2808, 0.8399, 0.1454]], "relaxed_in": "r²SCAN+rVV10", "starting_structure": "a measured one from the Crystallography Open Database"}, "ground_state": {"method": "r²SCAN+rVV10", "program": "dft", "energy_above_hull_meV_per_atom": 162, "magnetic_order": "none"}, "notes_on_the_results": {"notes": ["Without the coupling, neither edge is a threefold level that lies clear of the other bands, so no split-off energy is given.", "The remaining notes are on the crystal's structure and ground state.", "Its volume ends 6% smaller than in the measured structure from which it began. The calculation leaves out thermal and zero-point expansion."]}, "run_times": {"this_property": ["r²SCAN single point, 2 runs (56 atoms): 12 s (24 k-points) and 33 s (90 k-points) on 16 vCPUs (Intel Xeon).", "r²SCAN single point with band energies, 2 runs (56 atoms, 24 k-points): 32 s (bands at 92 k-points) and 36 s (bands at 90 k-points) on 16 vCPUs (Intel Xeon).", "r²SCAN+SOC single point with band energies (56 atoms, 24 k-points, with a search for the band edges over many further k-points): 2.6 min on 16 vCPUs (Intel Xeon).", "Together these used 71 vCPU-minutes."]}}